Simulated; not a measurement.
{"formula": "LaSb2", "space_group": "Cmce", "property": "surface energy and work function", "of": {"face": "(1 0 1)", "termination": "La, with Sb at 0.29 Å beneath it as cut"}, "method": {"name": "r²SCAN+rVV10 on a slab", "program": "dft", "known_error": "In our r²SCAN tests, work functions were 0.2 eV too low on average and up to 0.7 (37 faces of 16 crystals), and five elements' mean surface energies within 21% of measurement; compounds' are untested."}, "notes": ["The surface stress is rough: in our test on one face of a metal, it went from 0.8 to 1.9 N/m with the mesh and the thickness.", "The cut breaks 13.0 La–Sb (3.29 to 3.48 Å) and 3.3 Sb–Sb (3.16 Å) bonds per nm², for the two new faces together.", "The slab is bare and stoichiometric. A learned potential (PET-OMat) chose its cut and starting positions, from which r²SCAN+rVV10 relaxed it, with its middle held. A reconstruction may have been missed, and no other thickness was tried.", "The values leave out spin–orbit coupling."], "values": {"surface_energy_J_per_m2": 0.79, "work_function_eV": 3.97, "tensile_surface_stress_averaged_over_directions_N_per_m": 0.9, "outer_atoms_move_out_from_slab_middle_A": {"La": -0.17}}, "structure": {"cell": {"a": 6.328, "b": 6.208, "c": 18.738}, "sites": [["La", "8f", 0, 0.1346, 0.1099], ["Sb", "8e", 0.25, 0.3696, 0.25], ["Sb", "8f", 0, 0.1295, 0.4383]], "relaxed_in": "r²SCAN+rVV10", "starting_structure": "a calculated one from the Materials Project", "slab": {"atoms": 48, "thickness_A": 12.0, "surface_cell": {"a": 6.21, "b": 19.78, "gamma": 90.0}}}, "ground_state": {"method": "r²SCAN+rVV10", "program": "dft", "energy_above_hull_meV_per_atom": 0, "magnetic_order": "none"}, "run_times": {"this_property": ["The learned potential PET-OMat, first guess at the structure, which DFT may not use (12 atoms): 8 s on 4 vCPUs (Intel Xeon).", "The learned potential PET-OMat, screening and relaxations of candidate slabs, 3 runs (at most 112 atoms): from 22 s (1 face) to 6.5 min (14 faces) on 16 vCPUs, summing to 8.2 min.", "r²SCAN+rVV10 relaxation in a fixed cell, 4 runs (cell with vacuum): from 21 s (12 atoms, 81 k-points, 5 steps) to 4.5 min (36 atoms, 18 k-points, 10 steps) on 16 vCPUs (AMD EPYC), summing to 8.8 min.", "r²SCAN+rVV10 single point, 7 runs: from 17 s (12 atoms, 169 k-points, cell with vacuum) to 97 s (36 atoms, 39 k-points, cell with vacuum) on 16 vCPUs (AMD EPYC), summing to 6.1 min.", "Together these used 6.2 vCPU-hours.", "These runs were for 4 cuts of its faces together."]}}